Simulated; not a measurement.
{"material": "amorphous SiO₂/largely crystalline HfO₂ with an oxide layer of 75% Sm and 25% Rb", "family": "dipole layers between amorphous silica and largely crystalline hafnia", "design": {"dopant": "Rb", "codopant": "Sm", "share": 75}, "added_cations_1e14_per_cm2": {"Rb": 1.81, "Sm": 5.44}, "method": "Learned potentials made this structure. NEP89 quenched the two films, and PET-MAD relaxed them, and then, with every mass set to 25 u, melted the middle of the stack at 5000 K, held it at 3200 K for 4.5 ps, cooled it to 1400 K in 9 ps and then to 100 K, and relaxed it. r²SCAN in our DFT code at 500 eV (PAW, Γ point, dipole correction) then relaxed it for up to 12 steps, towards 0.12 eV/Å. Atoms tagged 0 stayed where the potentials put them, and those tagged 2 moved as one body. The undoped stacks' and crystalline oxides' values were calculated beforehand in our DFT code, with the same PAW files. A threshold shift is the vacuum step of a blank, which is the same stack with a layer of HfO₂, less this stack's. The learned potential is poor for open 4f shells, so it melted Y in place of Sm, and only the DFT relaxation tells the two apart. There Sm is trivalent, with its 4f electrons held in the core, so their levels are left out of the gap.", "check_against_measurements": "This method missed its check: for six elements, differences between mean shifts were 0.32 V off, where 0.25 was allowed and predicting no change gives 0.44. That supports a large change's direction, and not its size. The other quantities are unchecked. No measured shift was compared for Rb. No measured shift was compared for Sm.", "limits": "There is no silicon channel, gate metal or fixed charge, and the layer was put at the interface by hand. The potentials have no explicit long-range electrostatics. PET-MAD's energies favour large dipoles more than r²SCAN's do, so it probably exaggerates differences between layers. The slab's free faces can set its gap. The melt's height is fixed by an assumed volume for each oxide, which the added thickness mostly repeats.", "note": "This is one small glass. Its step scatters from glass to glass by 0.6 to 1.2 V, depending on the layer, so only the mean of many is a prediction. A state's shares are as our DFT code divides it among the atoms, and another division would give other shares.", "caution": "Some of these results are doubtful; see the notes after them.", "zero_of_the_shifts": "The blank only adds HfO₂ to HfO₂, which should shift nothing, yet its vacuum step lies 0.26 ± 0.05 V from that of the stack with no layer, for an unknown cause. So the zero of these shifts is unsure by about that much, and those from the blank were mostly more negative than the measured ones.", "threshold_shift_of_all_cells_V": {"mean": -0.799, "standard_error": 0.088, "cells": 126, "mean_from_the_stack_with_no_layer": -0.53}, "r2SCAN": {"vacuum_step_hafnia_less_silica_eV": -1.644, "slab_gap_eV": 4.161, "highest_filled_state_shares": {"Si": 0.03, "O": 0.95, "Hf": 0.0, "Sm": 0.02, "Rb": 0.0}, "lowest_empty_state_shares": {"Si": 0.01, "O": 0.56, "Hf": 0.27, "Sm": 0.11, "Rb": 0.06}, "threshold_shift_V": 0.118, "largest_force_left_eV_per_angstrom": 0.092, "dopants": {"Rb": {"effective_coordination_number": 6.13, "oxygen_bond_angstrom": 3.017, "share_of_its_oxygens_on_Si": 0.79, "share_of_its_oxygens_on_Hf": 0.21}, "Sm": {"effective_coordination_number": 5.46, "oxygen_bond_angstrom": 2.325, "share_of_its_oxygens_on_Si": 0.48, "share_of_its_oxygens_on_Hf": 0.48}}, "Si_O_Si_bridges": 43, "oxygens_on_one_Si": 10, "O_O_bonds": 0}, "structure_from_the_learned_potentials": {"cell_angstrom": [10.5, 10.5, 30.0], "elements": "Si Si O O Si O Si O Si Si O O O O O O Si O O Si O O Si O O O O O Si O O O O Si O O Si Si O O Si O Si Si O O Si Si O O O O O O Si O O O O O O O Si O O Si O Si Si O O Si O O O Hf Hf O Hf Hf O Hf Hf O O O O O O Hf O O O O O O O O O Hf Hf O O O Hf Hf O O O Hf O O O O Hf O Hf O O Hf Hf O Hf Hf Hf Hf O O O O O Hf O Hf O O O O O Hf O O O Hf O O O Sm Rb O Sm O Sm O O O Sm Sm O Rb Sm O", "tags": "101011110001111000100001101100000001100111100011101010011100011000010001112212221112122122111221222121121112122221211122121121211122221121211122111111111111111111", "positions_angstrom": [[0.338, 5.025, 11.3], [3.743, 7.962, 6.437], [9.501, 0.261, 12.88], [6.683, 7.696, 8.332], [5.399, 5.39, 14.146], [1.401, 8.068, 9.628], [5.899, 0.453, 12.458], [2.707, 5.625, 9.451], [7.82, 4.75, 7.49], [2.595, 2.684, 7.766], [5.491, 1.182, 6.603], [1.28, 9.449, 12.642], [4.23, 8.338, 11.964], [4.746, 0.676, 13.617], [6.134, 9.379, 10.111], [7.615, 5.301, 9.008], [2.109, 6.927, 8.746], [10.08, 1.79, 8.603], [6.233, 6.925, 10.76], [6.416, 6.373, 9.216], [4.412, 10.348, 8.565], [3.906, 3.559, 8.086], [4.159, 0.345, 7.029], [7.153, 1.451, 12.567], [6.435, 9.39, 12.558], [9.396, 4.462, 7.326], [4.39, 4.924, 12.961], [4.987, 0.82, 11.157], [6.806, 7.455, 6.72], [1.114, 6.364, 7.614], [6.284, 1.548, 9.1], [2.072, 2.208, 9.202], [2.573, 7.153, 5.585], [4.028, 4.717, 9.206], [5.128, 5.672, 8.554], [0.155, 3.59, 10.494], [10.294, 7.882, 9.802], [6.64, 1.864, 7.534], [7.368, 5.939, 6.464], [3.042, 2.682, 12.639], [8.459, 1.284, 13.571], [6.594, 6.345, 13.636], [0.1, 10.138, 11.827], [9.496, 8.738, 6.792], [3.752, 9.564, 6.137], [1.523, 3.654, 7.093], [3.513, 1.813, 13.925], [0.569, 2.143, 9.842], [4.21, 4.006, 10.634], [0.493, 5.216, 5.397], [4.365, 5.919, 15.265], [6.892, 3.44, 7.257], [9.978, 5.193, 12.637], [9.544, 8.254, 8.353], [1.056, 6.641, 6.022], [10.312, 6.294, 10.324], [9.823, 8.984, 10.908], [0.523, 0.924, 10.903], [3.296, 7.754, 8.001], [2.926, 1.389, 6.876], [8.011, 1.134, 7.137], [8.884, 2.808, 13.999], [3.354, 4.173, 12.009], [10.473, 7.84, 5.84], [5.292, 7.533, 6.104], [9.605, 1.288, 7.109], [10.063, 10.273, 6.727], [5.46, 0.281, 9.701], [0.107, 3.94, 6.389], [7.954, 8.522, 6.25], [10.096, 2.412, 6.0], [5.709, 8.393, 11.364], [3.244, 2.318, 20.404], [0.46, 5.778, 20.921], [1.89, 3.981, 22.786], [8.609, 0.48, 24.168], [6.799, 2.146, 19.024], [4.608, 7.486, 22.593], [3.363, 0.482, 24.178], [6.024, 2.232, 23.067], [5.598, 0.353, 18.98], [1.717, 9.22, 19.413], [1.757, 2.071, 19.074], [9.86, 3.984, 22.582], [0.492, 2.166, 20.913], [9.859, 0.483, 22.586], [4.659, 2.236, 24.544], [8.491, 9.172, 20.688], [4.608, 0.486, 22.59], [0.776, 5.732, 23.068], [8.099, 0.426, 18.847], [5.772, 9.196, 20.976], [8.494, 2.401, 20.352], [9.857, 7.484, 22.583], [1.889, 7.484, 22.788], [8.763, 5.501, 16.009], [9.907, 2.235, 24.542], [7.467, 9.233, 24.592], [7.466, 5.728, 24.597], [7.005, 9.226, 19.297], [6.023, 9.232, 23.07], [0.753, 3.958, 18.969], [5.38, 3.693, 18.859], [2.216, 2.233, 24.603], [9.511, 7.379, 20.316], [9.522, 0.528, 20.407], [5.66, 5.794, 20.957], [2.217, 9.233, 24.602], [0.467, 9.232, 20.947], [3.361, 7.483, 24.179], [7.138, 0.482, 22.776], [4.609, 3.99, 22.592], [1.888, 0.483, 22.789], [0.451, 0.428, 18.94], [0.776, 2.232, 23.071], [5.779, 2.185, 20.921], [7.857, 5.62, 17.778], [7.932, 3.498, 17.871], [9.908, 9.229, 24.542], [8.612, 7.479, 24.169], [9.827, 3.944, 20.479], [7.465, 2.23, 24.591], [4.319, 0.475, 20.488], [4.435, 7.489, 20.443], [0.775, 9.232, 23.071], [1.731, 5.862, 19.022], [7.139, 3.982, 22.777], [3.207, 9.236, 20.812], [2.812, 5.463, 17.42], [3.981, 2.72, 15.135], [7.135, 7.48, 22.784], [3.361, 3.982, 24.178], [9.907, 5.73, 24.539], [8.612, 3.98, 24.167], [0.444, 7.526, 18.901], [5.447, 7.992, 18.783], [4.658, 5.733, 24.554], [8.693, 5.476, 19.783], [2.215, 5.733, 24.598], [4.542, 4.07, 20.552], [2.932, 7.648, 18.864], [5.81, 1.938, 17.015], [4.66, 9.235, 24.548], [6.021, 5.73, 23.075], [7.923, 0.668, 14.967], [2.96, 0.25, 18.764], [3.199, 5.584, 20.338], [4.272, 7.284, 16.997], [1.118, 3.977, 15.22], [2.75, 2.534, 17.452], [4.501, 4.048, 16.798], [8.16, 7.631, 18.62], [3.146, 9.281, 13.648], [6.016, 5.809, 17.305], [3.805, 9.108, 15.868], [2.485, 0.757, 14.569], [3.92, 0.753, 16.685], [7.478, 2.598, 15.893], [1.922, 4.943, 11.847], [8.256, 8.51, 14.581], [8.308, 5.009, 13.915], [6.285, 4.12, 14.806]]}, "structure_after_r2SCAN": {"cell_angstrom": [10.5, 10.5, 30.0], "elements": "Si Si O O Si O Si O Si Si O O O O O O Si O O Si O O Si O O O O O Si O O O O Si O O Si Si O O Si O Si Si O O Si Si O O O O O O Si O O O O O O O Si O O Si O Si Si O O Si O O O Hf Hf O Hf Hf O Hf Hf O O O O O O Hf O O O O O O O O O Hf Hf O O O Hf Hf O O O Hf O O O O Hf O Hf O O Hf Hf O Hf Hf Hf Hf O O O O O Hf O Hf O O O O O Hf O O O Hf O O O Sm Rb O Sm O Sm O O O Sm Sm O Rb Sm O", "tags": "101011110001111000100001101100000001100111100011101010011100011000010001112212221112122122111221222121121112122221211122121121211122221121211122111111111111111111", "positions_angstrom": [[0.27, 4.993, 11.29], [3.743, 7.962, 6.437], [9.386, 0.281, 12.819], [6.683, 7.696, 8.332], [5.151, 5.335, 14.211], [1.373, 8.045, 9.64], [5.79, 0.405, 12.468], [2.709, 5.626, 9.45], [7.82, 4.75, 7.49], [2.595, 2.684, 7.766], [5.491, 1.182, 6.603], [1.049, 9.281, 12.606], [4.158, 8.312, 11.738], [4.626, 0.6, 13.608], [6.192, 9.407, 10.097], [7.615, 5.301, 9.008], [2.109, 6.927, 8.746], [10.08, 1.79, 8.603], [6.268, 6.926, 10.76], [6.416, 6.373, 9.216], [4.412, 10.348, 8.565], [3.906, 3.559, 8.086], [4.159, 0.345, 7.029], [7.024, 1.415, 12.63], [6.319, 9.339, 12.564], [9.396, 4.462, 7.326], [4.282, 4.936, 12.909], [4.93, 0.791, 11.144], [6.806, 7.455, 6.72], [1.114, 6.364, 7.614], [6.284, 1.548, 9.1], [2.072, 2.208, 9.202], [2.573, 7.153, 5.585], [4.028, 4.717, 9.206], [5.128, 5.672, 8.554], [0.11, 3.546, 10.5], [10.262, 7.858, 9.794], [6.64, 1.864, 7.534], [7.368, 5.939, 6.464], [2.994, 2.64, 12.587], [8.353, 1.254, 13.596], [6.322, 6.386, 13.84], [-0.032, 10.107, 11.78], [9.496, 8.738, 6.792], [3.752, 9.564, 6.137], [1.523, 3.654, 7.093], [3.35, 1.683, 13.849], [0.567, 2.114, 9.845], [4.192, 3.982, 10.621], [0.493, 5.216, 5.397], [3.981, 5.752, 15.25], [6.892, 3.44, 7.257], [9.895, 5.151, 12.624], [9.544, 8.254, 8.353], [1.056, 6.641, 6.022], [10.271, 6.273, 10.324], [9.701, 8.978, 10.84], [0.517, 0.875, 10.893], [3.296, 7.754, 8.001], [2.926, 1.389, 6.876], [8.011, 1.134, 7.137], [8.76, 2.778, 14.01], [3.285, 4.134, 11.965], [10.473, 7.84, 5.84], [5.292, 7.533, 6.104], [9.605, 1.288, 7.109], [10.063, 10.273, 6.727], [5.46, 0.284, 9.696], [0.107, 3.94, 6.389], [7.954, 8.522, 6.25], [10.096, 2.412, 6.0], [5.68, 8.39, 11.291], [2.641, 2.12, 20.41], [-0.13, 5.564, 20.958], [1.244, 3.766, 22.824], [7.963, 0.264, 24.206], [6.261, 1.97, 19.096], [3.962, 7.27, 22.631], [2.717, 0.267, 24.216], [5.378, 2.016, 23.105], [4.993, 0.167, 18.953], [1.132, 9.013, 19.459], [1.177, 1.868, 19.07], [9.214, 3.769, 22.62], [-0.106, 1.968, 20.941], [9.213, 0.268, 22.624], [4.013, 2.02, 24.582], [7.876, 8.98, 20.77], [3.962, 0.27, 22.628], [0.13, 5.517, 23.106], [7.527, 0.236, 18.912], [5.148, 9.03, 21.009], [7.892, 2.173, 20.482], [9.211, 7.268, 22.621], [1.243, 7.269, 22.826], [8.385, 5.195, 16.148], [9.261, 2.019, 24.58], [6.821, 9.018, 24.63], [6.82, 5.512, 24.635], [6.436, 9.04, 19.363], [5.377, 9.017, 23.108], [0.159, 3.752, 18.988], [4.848, 3.497, 18.935], [1.57, 2.017, 24.641], [8.952, 7.207, 20.389], [8.94, 0.334, 20.46], [5.027, 5.582, 21.006], [1.571, 9.017, 24.64], [-0.15, 9.001, 20.976], [2.715, 7.267, 24.217], [6.492, 0.266, 22.814], [3.963, 3.774, 22.63], [1.242, 0.267, 22.827], [-0.138, 0.226, 18.985], [0.13, 2.016, 23.109], [5.161, 1.943, 20.96], [7.407, 5.484, 17.885], [7.51, 3.384, 18.129], [9.262, 9.013, 24.58], [7.966, 7.263, 24.207], [9.215, 3.745, 20.494], [6.819, 2.014, 24.629], [3.729, 0.261, 20.505], [3.827, 7.27, 20.485], [0.129, 9.016, 23.109], [1.139, 5.647, 18.988], [6.493, 3.767, 22.815], [2.592, 9.032, 20.859], [2.197, 5.316, 17.363], [3.68, 2.528, 15.149], [6.489, 7.265, 22.822], [2.715, 3.766, 24.216], [9.261, 5.514, 24.577], [7.966, 3.764, 24.205], [-0.137, 7.311, 18.926], [4.902, 7.766, 18.877], [4.012, 5.518, 24.592], [8.077, 5.341, 19.927], [1.569, 5.517, 24.636], [3.932, 3.844, 20.596], [2.354, 7.44, 18.919], [5.514, 1.82, 17.056], [4.014, 9.019, 24.586], [5.375, 5.514, 23.113], [7.881, 0.612, 15.002], [2.374, 0.042, 18.808], [2.602, 5.33, 20.293], [3.753, 7.143, 17.015], [0.9, 3.719, 14.955], [2.212, 2.341, 17.47], [4.042, 3.911, 16.831], [7.629, 7.482, 18.665], [2.993, 9.088, 13.522], [5.589, 5.634, 17.357], [3.463, 8.981, 15.829], [2.249, 0.628, 14.332], [3.564, 0.588, 16.739], [7.293, 2.577, 15.998], [1.853, 4.905, 11.826], [8.205, 8.505, 14.545], [8.106, 4.992, 13.9], [6.005, 4.026, 14.786]]}, "notes_on_the_results": {"known_limit": "Where our DFT code holds a lanthanide's 4f shell in the core, it uses pslibrary's PAW files with an added f projector. That projector was set by agreement with VASP, so a repeat in VASP isn't wholly independent. "}, "run_times": ["melt and quench of 2 cells with the learned potential PET-MAD, 64 runs (162 atoms): 2,104 to 6,999 s each on 4 vCPUs (AMD EPYC, Intel Xeon).", "r²SCAN relaxation in our DFT code, 127 runs (162 atoms): 196 to 1,359 s each on 16 vCPUs (AMD EPYC, Intel Xeon).", "HSE06 single point in our DFT code, 4 runs (162 atoms): 490 to 1,117 s each on 16 vCPUs (AMD EPYC, Intel Xeon)."]}